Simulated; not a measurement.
{"formula": "Rh3ZnIn3", "space_group": "R-3m", "property": "electric field gradients and quadrupole couplings", "method": {"name": "r²SCAN", "program": "dft", "known_error": "In our tests on 74 crystals, none a known magnet or with a U, 83 quadrupole couplings lay typically 10% from the measured ones, but small ones can be far off, and in four salts with nearly degenerate d orbitals Fe's Mössbauer splittings were mostly 1.6 to 3 times too large."}, "notes": ["The gradients are for atoms at rest. Vzz is the tensor's principal value of largest size. A coupling is the size of eQVzz/h, for the isotope's tabulated quadrupole moment Q (Stone, IAEA, INDC(NDS)-0833, 2021).", "Spin–orbit coupling is left out, which can move the gradients at and beside In. In our tests it moved some heavy elements' by next to nothing, and Bi's in Bi₂Se₃ by over half.", "The gradients are those of the magnetic state, whose order, uneven filling of the orbitals or slight distortion can give a site a gradient or an asymmetry that the structure's symmetry forbids. Where it makes a site's atoms differ, the largest is given. An NQR line leaves out the hyperfine field of that order, which would split it."], "caution": "Some of these results are doubtful; see the notes after them.", "structure": {"cell": {"a": 8.815, "c": 5.479}, "sites": [["Rh", "9d", 0.5, 0, 0.5], ["Zn", "3a", 0, 0, 0], ["In", "9e", 0.5, 0, 0]], "relaxed_in": "r²SCAN", "starting_structure": "a calculated one from the Alexandria database"}, "values": {"sites": {"Rh": {"Vzz_1e21_V_per_m2": 1.32, "asymmetry": 0.53}, "Zn": {"Vzz_1e21_V_per_m2": 6.03, "asymmetry": 0.0, "isotope": "67Zn", "quadrupole_coupling_size_MHz": 17.8, "highest_NQR_line_MHz": 5.34}, "In": {"Vzz_1e21_V_per_m2": 16.0, "asymmetry": 0.04, "Vzz_axis": "at 71° to its shortest bond (to Rh)", "isotope": "115In", "quadrupole_coupling_size_MHz": 299, "highest_NQR_line_MHz": 49.9}}}, "ground_state": {"method": "r²SCAN", "program": "dft", "energy_above_hull_meV_per_atom": 38, "magnetic_order": "ferromagnetic"}, "notes_on_the_results": {"notes": ["Among the atoms of In, Vzz lies along 3 different directions.", "By Löwdin's projections, In's p orbital along the axis of Vzz holds 0.63 electrons, and the two across it 0.77 each on average. These counts move charge from anions to cations, so they compare only between sites with like neighbours, and to about 0.03 electron. In our tests an imbalance of under 0.2 electron followed the gradient poorly.", "At Rh and Zn, a coarser mesh of k-points may change the gradient by up to a quarter, or by 0.04 × 10²¹ V/m² where it is small.", "The remaining notes are on the crystal's structure and ground state.", "DFT often gives a metal weak moments that the real one lacks, so this one's may not be real."]}, "run_times": {"this_property": ["r²SCAN single point with electric field gradients, 2 runs (7 atoms, spin-polarised): 35 s (12×12×12 k-mesh) and 74 s (15×15×15 k-mesh) on 16 vCPUs (AMD EPYC).", "r²SCAN single point (7 atoms, 9×9×9 k-mesh, spin-polarised): 70 s on 4 vCPUs (AMD EPYC).", "Together these used 34 vCPU-minutes."]}}